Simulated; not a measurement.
{"formula": "Tl2OsBr4F2", "space_group": "C2/m", "property": "Mössbauer parameters", "of": {"nucleus": "189Os"}, "method": {"name": "r²SCAN+rVV10", "program": "dft", "known_error": "These runs use the DFT code's usual PAW data, as the ground state did."}, "notes": ["The parameters are for atoms at rest. Velocities are for the γ ray of 36.2 keV. The coupling is eQVzz, for the ground level's tabulated quadrupole moment Q of +860 mb (Stone, IAEA, INDC(NDS)-0833, 2021).", "The hyperfine field rests on the calculated magnetic order, leaves out its orbital and dipolar parts, which can be as large, and isn't given as a value. It has hardly been tested at this nucleus, and may be several times off.", "The isomer shift is against a source of ¹⁸⁹Ir, from the density at the nucleus by a straight line that is fitted to the measured shifts of 5 sites. So few sites, none of them in an alloy, make the known error itself unsure, and three of them are complex ions, which we calculated in salts of our own choice. We haven't compared this nucleus's calculated couplings with measured ones.", "Spin–orbit coupling is left out, which can move the gradients at and beside Tl and Os. In our tests it moved some heavy elements' by next to nothing, and Bi's in Bi₂Se₃ by over half.", "The gradients are those of the magnetic state, whose order, uneven filling of the orbitals or slight distortion can give a site a gradient or an asymmetry that the structure's symmetry forbids.", "The gradient at Os depends on how its open d shell is filled, which spin–orbit coupling, left out here, can change. In our tests on four salts of Fe with nearly degenerate d orbitals, the splittings were mostly 1.6 to 3 times too large.", "The remaining notes are on the crystal's structure and ground state.", "Without a U, the gap in r²SCAN+rVV10 of a compound with moments on an open d shell can be several times too narrow.", "With spin–orbit coupling a gap in r²SCAN+rVV10 is usually too narrow, so it needn't be nearer the real one than the gap without.", "The magnetic orders were compared without spin–orbit coupling, which is strong on Os, and can change which is lowest.", "r²SCAN+rVV10 can choose the wrong magnetic order, or give one to a crystal that really has none."], "caution": "The crystal's structure or ground state is in some doubt; see the notes after the results.", "structure": {"cell": {"a": 11.273, "b": 7.244, "c": 5.671, "beta": 100.48}, "sites": [["Tl", "4i", 0.3341, 0, 0.6957], ["Os", "2a", 0, 0, 0], ["Br", "8j", 0.1004, 0.2465, 0.7997], ["F", "4i", 0.1347, 0, 0.2592]], "relaxed_in": "r²SCAN+rVV10", "starting_structure": "a calculated one from the Alexandria database"}, "values": {"sites": {"Os": {"isomer_shift_mm_per_s": 0.97, "quadrupole_coupling_mm_per_s": 11.15, "Vzz_1e21_V_per_m2": 15.6, "asymmetry": 0.04, "Vzz_axis": "towards a neighbouring F", "contact_hyperfine_field_T": null}}}, "ground_state": {"method": "r²SCAN+rVV10", "program": "dft", "energy_above_hull_meV_per_atom": 23, "magnetic_order": "antiferromagnetic"}, "notes_on_the_results": {"notes": ["At Os the calculation gives a contact hyperfine field of size 73.0 T.", "By Löwdin's projections in the DFT code, Os's d orbitals hold 6.21 electrons, and dxy + dx²−y² − (dxz + dyz)/2 − dz² is +0.91, with z along the axis of Vzz. These counts move charge from anions to cations, so they compare only between sites with like neighbours, and to about 0.03 electron. A positive imbalance makes Vzz more positive, but uneven p orbitals, which aren't counted, often outweigh it.", "The remaining notes are on the crystal's structure and ground state.", "The crystal's relaxation moved far from the starting structure."]}, "run_times": {"this_property": ["r²SCAN+rVV10 single point with electric field gradients (18 atoms, 96 k-points, spin-polarised): 2.3 min on 4 vCPUs (Intel Xeon).", "r²SCAN+rVV10 single point (18 atoms, 96 k-points, spin-polarised): 57 s on 16 vCPUs (Intel Xeon).", "Together these used 24 vCPU-minutes."]}}